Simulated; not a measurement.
{"property": "migration barrier, by several methods", "host": "ZnS", "host_structure": "zinc-blende", "defect": "interstitial Cl", "charge": -1, "unpaired_electrons": 0, "definition": "The highest point of the lowest path that was found on which the guest can travel without end in at least one direction, counted from the defect's lowest form (a form is a relaxed local minimum), at a fixed charge and spin. As for diffusion in equilibrium, the path needn't pass through that form, though a guest that starts there has to get out of it first. The guest may take a host atom's site while that atom stays beside it (within 3.3 Å for the lowest form, unless the path has a lower one, and about 4.7 Å on the way, or 0.3 Å more in the larger cell). It leaves out the energy to form the defect, and any trapping at others. That path is r²SCAN's, for travel in all three dimensions. A rough first look in r²SCAN tried the charges +1 and −1. This one was taken as the lowest of those over part of the gap. It needn't be the stable one at a given Fermi level.", "in_every_method": "The structures are r²SCAN's, in fixed supercells on the host's r²SCAN lattice, and the other methods' values are at those. A method shares the doubts of those that it builds on. There is no zero-point, thermal or spin–orbit term, and the two functionals have no added dispersion term. The values are for supercells with no spin polarisation, and a state with opposite moments on two parts of the defect can be lower. A charged cell has a uniform background, and no correction, which would nearly cancel in a barrier.", "check_against_measurements": "Only the two functionals were set against measurements of anything like this defect. The search can miss a lower form or path, which no later method would mend, and a measured barrier can include trapping or be along a harder direction.", "methods": [{"method": "r²SCAN", "program": "dft", "how": "Plane-wave PAW DFT, on the host's r²SCAN lattice, with the supercell fixed and all atoms free. Forms were relaxed from many starts and joined by climbing-image elastic bands, in r²SCAN at 420 eV, in 64 sites with 2×2×2 k-points. The search then went on from its low forms and hops in 216 sites with one mean-value k-point. In all it took 76 relaxations and 33 bands in r²SCAN. r²SCAN's barrier is from single points on the deciding structures, at 520 eV with 2×2×2 k-points. Those runs were made earlier, and aren't among the times below.", "known_error": "It missed 10 loosely measured barriers of interstitials, most in nitrides, by 0.43 eV on average (at worst 1.15 too low).", "barrier_eV": 0.44}, {"method": "HSE06", "program": "dft", "how": "r²SCAN's value, plus the change from r²SCAN to HSE06 in self-consistent single points, in 64 sites at 520 eV with 2×2×2 k-points.", "known_error": "With its own structures it did about as well as r²SCAN on those.", "doubts": ["Some of these results are doubtful; see the notes after them."], "barrier_eV": 0.41, "notes_on_the_results": {"doubts": ["r²SCAN's value in the smaller cell, where this and the later corrections are taken, differs from the larger cell's by 0.23 eV."]}}, {"method": "RPA+ on r²SCAN's orbitals", "program": "dft", "how": "r²SCAN's value, plus the change from r²SCAN to exact exchange with random-phase correlation and a local short-range correction, evaluated once on r²SCAN's orbitals. That is for the whole cell of 64 sites at 500 eV, without the cores' correlation, at the one k-point (½, ½, 0).", "known_error": "It wasn't checked on this sort of defect, and was no nearer than r²SCAN to other guests' measured barriers. Another k-point moved its change by up to 0.24 eV in a test with a small gap, and by 0.03 or less in four others.", "barrier_eV": 0.39, "each_run_with_its_scf": ["16.1 minutes on 32 vCPUs, with 18 GiB", "14.0 minutes on 32 vCPUs, with 18 GiB"]}, {"method": "RPA+ on HSE06's orbitals", "program": "dft", "how": "HSE06's value, plus the change from HSE06 to exact exchange with random-phase correlation and a local short-range correction, evaluated once on HSE06's orbitals. That is for the whole cell of 64 sites at 500 eV, without the cores' correlation, at the one k-point (½, ½, 0).", "known_error": "It wasn't checked on this sort of defect, and was no nearer than r²SCAN to other guests' measured barriers. Other k-points moved its change by up to 0.05 eV in five hops in Si and Ge.", "barrier_eV": 0.4, "each_run_with_its_scf": ["33.9 minutes on 32 vCPUs, with 24 GiB", "21.1 minutes on 32 vCPUs, with 24 GiB"]}, {"method": "CCSD(T) embedded in RPA+", "program": "dft", "how": "The value in RPA+ on HSE06's orbitals, plus the change when coupled cluster with singles, doubles and perturbative triples replaces it for a region around the defect, in the same cell and at the same k-point. It keeps about 8 to 11 virtual natural orbitals for each occupied one, with an MP2 correction for more. The rest of the crystal stays in RPA+.", "known_error": "It wasn't checked on this sort of defect, and was no nearer than r²SCAN to other guests' measured barriers. A larger region or more virtual orbitals moved it by up to 0.03 eV in five simple closed-shell hops.", "why_null": "It wasn't run, since a region of whole shells, with all the nearest neighbours of the atoms that change, would have over about 48 occupied orbitals, the limit that was set for these machines' memory.", "barrier_eV": null}], "structures": {"about": "r²SCAN's places in the smaller cell, in Å, of the atoms near the change, at the minimum and then at the saddle, where like atoms are paired by nearness. The saddle needn't lie beside the minimum, so the arrows needn't show a single hop, and an atom's periodic image may be nearer to the guest than the place that is shown.", "unit_cell_ang": [[5.389, 0.0, 0.0], [0.0, 5.389, 0.0], [0.0, 0.0, 5.389]], "supercell_ang": [[0.0, -10.778, 0.0], [-10.778, 0.0, 0.0], [0.0, 0.0, -10.778]], "atoms": ["Cl 0.00 0.00 0.00 → -0.19 0.81 -1.89", "S 0.00 0.00 -2.93 → 0.85 -0.98 -3.68", "Zn -1.36 1.36 -1.36 → -1.76 1.86 -0.84", "Zn -1.37 -1.37 -4.11 → -1.29 -1.47 -4.17", "Zn 1.37 1.37 -4.11 → 1.40 1.20 -4.08", "Zn 1.36 -1.36 -1.36 → 1.40 -1.39 -1.49", "S -2.93 0.00 0.00 → -2.80 0.03 0.10", "S -2.71 2.71 -2.71 → -2.80 2.80 -2.66", "S 0.00 2.93 0.00 → -0.03 2.95 0.26", "Zn 1.36 1.36 1.36 → 1.30 1.36 1.34", "Zn -1.36 -1.36 1.36 → -1.33 -1.31 1.33", "S 0.00 -2.74 -5.39 → -0.06 -2.92 -5.62", "S 0.00 -2.93 0.00 → 0.02 -2.65 -0.04", "S 0.00 0.00 2.93 → 0.01 0.00 2.72", "S 2.93 0.00 0.00 → 2.65 0.00 -0.02", "S 2.71 -2.71 -2.71 → 2.90 -2.88 -2.68", "S 2.74 0.00 -5.39 → 2.89 0.01 -5.57", "Zn 1.35 -4.05 -4.05 → 1.36 -3.99 -4.08", "Zn 1.37 -1.37 -6.67 → 1.36 -1.38 -6.69", "Zn 4.05 -1.35 -4.05 → 4.03 -1.39 -4.08", "Zn -4.05 4.05 -1.35 → -4.11 4.11 -1.30", "Zn -4.11 1.37 1.37 → -4.11 1.39 1.41"]}, "run_times": ["r²SCAN single point, in the DFT code, 2 runs (65 atoms): 19 to 21 s each on 16 vCPUs (AMD EPYC).", "HSE06 single point, in the DFT code, 2 runs (65 atoms): 115 to 118 s each on 16 vCPUs (AMD EPYC).", "RPA+ single point on r²SCAN's orbitals, in the DFT code, 2 runs (65 atoms): 839 to 966 s each on 32 vCPUs (AMD EPYC).", "RPA+ single point on HSE06's orbitals, in the DFT code, 2 runs (65 atoms): 1,267 to 2,034 s each on 32 vCPUs (AMD EPYC, Intel Xeon)."]}